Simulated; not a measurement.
{"formula": "K4Ag3Cl10", "space_group": "I4/mmm", "property": "plasma frequency and Fermi velocity", "method": {"name": "r²SCAN+rVV10", "program": "The DFT code and BoltzTraP2 26.3.1", "known_error": "In our tests on 28 metals, its plasma frequencies missed the measured ones by 13% in the median and were mostly too high, most of all in the magnets Fe and FeSn, at 1.7 and 2.6 times the measured."}, "notes": ["BoltzTraP2 interpolated the bands from 132 irreducible k-points. The sums over the Fermi surface are at 300 K, without spin–orbit coupling. The plasma frequency is Drude's, unscreened. All electrons are taken to have one mean free path λ, which isn't calculated. Correlations that make electrons heavier are left out."], "caution": "The crystal's structure or ground state is in some doubt; see the notes after the results.", "structure": {"cell": {"a": 5.014, "c": 35.45}, "sites": [["K", "4e", 0, 0, 0.3004], ["K", "4e", 0, 0, 0.4316], ["Ag", "2a", 0, 0, 0], ["Ag", "4e", 0, 0, 0.1423], ["Cl", "4c", 0, 0.5, 0], ["Cl", "4e", 0, 0, 0.0709], ["Cl", "4e", 0, 0, 0.2141], ["Cl", "8g", 0, 0.5, 0.1394]], "relaxed_in": "r²SCAN+rVV10", "starting_structure": "a calculated one from the Alexandria database"}, "values": {"plasma_frequency_eV": 2.51, "rms_fermi_velocity_1e5_m_per_s": 5.09, "resistivity_times_mean_free_path_1e-16_ohm_m2": 44.3, "lowest_plasma_frequency_eV": 0.29, "highest_plasma_frequency_eV": 3.07, "resistivity_times_mean_free_path_along_best_axis_1e-16_ohm_m2": 29.8, "resistivity_times_mean_free_path_along_worst_axis_1e-16_ohm_m2": null}, "ground_state": {"method": "r²SCAN+rVV10", "program": "dft", "energy_above_hull_meV_per_atom": 11, "magnetic_order": "none"}, "notes_on_the_results": {"notes": ["The plasma frequency is 3.07 eV in the ab plane and 0.29 along c, with a root mean square of 2.51. On their own k-mesh, these sums have 0.24 states per eV and atom at the Fermi level.", "The resistivity times λ is 29.8 × 10⁻¹⁶ Ω m² in the ab plane and 1700 along c, with a harmonic mean of 44.3. A product of over 999 isn't given as a value, since it is only rough, and the k-mesh's noise can make it far too low.", "The remaining notes are on the crystal's structure and ground state.", "By the formula's charges, there are holes on its Ag or its anions, which r²SCAN+rVV10 may spread too far. So the real crystal may have moments or a gap, as most other salts with such holes do in our calculations."]}, "run_times": {"this_property": ["r²SCAN+rVV10 single point with band energies, 5 runs (17 atoms, 128 k-points): from 13 s (bands at 30 k-points) to 53 s (bands at 320 k-points) on 16 vCPUs, summing to 2.2 min.", "BoltzTraP2, band interpolation and Boltzmann transport, 3 runs (17 atoms, 5 bands): from 3 s (30 irreducible k-points) to 3 s (132 irreducible k-points) on 4 vCPUs (Intel Xeon), summing to 9 s.", "Together these used 36 vCPU-minutes."]}}